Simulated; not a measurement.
{"formula": "CsAuBr2Cl", "space_group": "I4/mmm", "property": "spin–orbit splittings at the band edges", "method": {"name": "r²SCAN with spin–orbit coupling", "program": "dft", "known_error": "In our tests on 11 semiconductors with no atom heavier than tellurium, r²SCAN's split-off energies were typically 5% under the measured ones (in Carrier and Wei, arXiv:cond-mat/0403409), while its gaps are usually too narrow, and its spin splittings have had only one test against measurement (Sakano et al., arXiv:1205.3005)."}, "notes": ["The bands, and so the gap, were made self-consistent with spin–orbit coupling, with no atom moved.", "The crystal has an inversion, which with time reversal keeps every level twofold, so no band's spins are split.", "Coordinates of k are in the reciprocal axes of the conventional cell."], "caution": "The crystal's structure or ground state is in some doubt; see the notes after the results.", "values": {"r²SCAN_gap_without_the_coupling_eV": 0.43, "r²SCAN_gap_with_the_coupling_eV": 0.4, "valence_top_at": "near k = (0.42, 0, 0)", "conduction_bottom_at": "near k = (0.5, 0, 0.17)", "valence_spin_splitting_meV": 0, "valence_spin_splitting_coefficient_α_eV_Å": 0, "conduction_spin_splitting_meV": 0, "conduction_spin_splitting_coefficient_α_eV_Å": 0}, "structure": {"cell": {"a": 7.651, "c": 10.895}, "sites": [["Cs", "4d", 0, 0.5, 0.25], ["Au", "2a", 0, 0, 0], ["Au", "2b", 0, 0, 0.5], ["Br", "8h", 0.23, 0.23, 0], ["Cl", "4e", 0, 0, 0.2873]], "relaxed_in": "r²SCAN+rVV10", "starting_structure": "a calculated one, made by putting other elements into a structure from the Materials Project or the Crystallography Open Database and relaxing it with the learned potential PET-OMat"}, "ground_state": {"method": "r²SCAN+rVV10", "program": "dft", "energy_above_hull_meV_per_atom": 0, "magnetic_order": "none"}, "notes_on_the_results": {"notes": ["Without the coupling, neither edge is a threefold level that lies clear of the other bands, so no split-off energy is given.", "The remaining notes are on the crystal's structure and ground state.", "In r²SCAN+rVV10, a gap as narrow as this crystal's is often half the real one, or less."]}, "run_times": {"this_property": ["r²SCAN single point, 2 runs (10 atoms): 7 s (3×3×3 k-mesh) and 13 s (5×5×5 k-mesh) on 4 vCPUs (Intel Xeon).", "r²SCAN single point with band energies, 4 runs (10 atoms, 75 k-points): from 12 s (bands at 33 k-points) to 23 s (bands at 60 k-points) on 4 vCPUs (Intel Xeon), summing to 66 s.", "r²SCAN+SOC single point with band energies (10 atoms, 75 k-points, with a search for the band edges over many further k-points): 20 s on 16 vCPUs (AMD EPYC).", "Together these used 11 vCPU-minutes."]}}